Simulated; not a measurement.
{"title": "Later ligand exchange, on amorphous SiO₂ with 4.1 OH per nm²: first SnMe₄ binds at O–H and loses Me as CH₄; and in this step the grafted group loses Me as CH₄ to another O–H", "sort": "later ligand exchange", "process": "Steps of this sort occur in a precursor's half-cycle of atomic layer deposition. These molecules and this surface are one of many combinations that were calculated for comparison, and need not be a working process.", "equation": "O–H* + O–SnMe₃* → (O)₂SnMe₂* + CH₄", "notation": "A star marks what is bound to the surface. The atoms before a grafted atom count the surface's hydrogens that its ligands have taken, and it may be bonded to more. Me is methyl.", "surface": "amorphous SiO₂ with 4.1 OH per nm², carrying the product of O–H* + SnMe₄ → O–SnMe₃* + CH₄. Its Sn atom is bonded to one O of the face's own", "molecules": ["SnMe₄, tetramethyltin", "CH₄, methane"], "series": [{"series": "on several surfaces: first SnMe₄ binds at X–H and loses Me as CH₄; and in this step the grafted group loses Me as CH₄ to another X–H", "what_changes": "the surface", "here": "amorphous SiO₂ with 4.1 OH per nm²"}, {"series": "on amorphous SiO₂ with 4.1 OH per nm²: first MMe₄ binds at O–H and loses Me as CH₄; and in this step the grafted group loses Me as CH₄ to another O–H", "what_changes": "the central atom M", "here": "Sn"}, {"series": "on amorphous SiO₂ with 4.1 OH per nm²: first SnL₄ binds at O–H and loses L as HL; and in this step the grafted group loses L as HL to another O–H", "what_changes": "the ligand L", "here": "Me"}], "method": {"slab": "The slab was cut from a glass that the learned potential PET-MAD-S 1.6 quenched from the melt, and that r²SCAN+rVV10 relaxed to zero stress. Its lower part is held, and the cut bonds there are capped with H or OH. That potential chose which silanols to condense, and annealed the top, and r²SCAN+rVV10 then chose among several forms. This is one patch of 1.5 nm² of one glass, whose sites differ from each other and from other patches'. It has strained small rings, and hollows about 5 Å deep. The first exchange was kept to silanols with another Si's within 3.2 Å, so that a second is in reach. For this record DFT relaxed all but the 34 held atoms of the slab's 113 (SnSi₂₉C₃H₂₀O₆₀), in a periodic cell of 12.05 by 12.04 Å at 91° (1.45 nm²) that is 25 Å high. Any DFT that went into making the slab beforehand, as for its lattice constants, was done in our DFT code, another plane-wave PAW code.", "dft": "Plane-wave PAW DFT in VASP 6.6.1, with a cutoff of 500 eV, the Γ point alone, Gaussian smearing of 0.01 eV and a dipole correction. Each gas is one molecule in a box, at the same cutoff. The PAW datasets are VASP's C_GW_new, H_GW, O_GW_new, Si and Sn_d, whose projectors are applied in real space on slabs. Structures were converged on r²SCAN+rVV10's own forces, to 0.03 eV/Å unless a doubt says otherwise, by our optimiser, in which a learned potential only chooses the next point. Each energy is then a single point from a fresh start, with its total moment held at a whole number. Where a closed shell on a slab had orbitals that polarise easily, or a narrow gap, a start with opposed moments was tried too, and a triplet if that won, if the gap was narrow or, in r²SCAN+rVV10, if one atom had filled and empty levels close together. A molecule with a small gap was tried at other total moments. Other methods began from r²SCAN+rVV10's moments, and on a slab kept an open shell's total. The lowest state is given, and that search can miss a lower one. The values in HSE06-D3(BJ), rev-vdW-DF2 and RPBE are such single points on r²SCAN+rVV10's structures, and not those methods' own minima or saddles. RPBE has no dispersion term, so can put a state that dispersion binds, as it does a large adsorbed molecule, far too high. Short launches in RPBE start each run, seed its spins, and print the charges of r²SCAN+rVV10's orbitals, which they then hold still. Their energies and forces, of which VASP can warn, aren't used.", "search": "Paths were searched with the potential PET-MAD (PET-MAD-S 1.6, learned from r²SCAN without spin), with D3(BJ) added. From 12 choices of reacting atoms it relaxed 224 poses with the bonds half made, tried to climb from 32 of them to saddles, and drove the bonds from 20 other starts, and found 40 paths, repeats included. The choices were of these sorts: at an OH bonded to one Si, with that group's own hydrogen; at an OH bonded to one Si, with the proton of a neighbour, an OH bonded to one Si. A second learned potential made 190 further searches for saddles. The path that is given began as the second potential's proposal. 7 of the lowest paths were then tried in DFT. The record gives one that runs downhill from the gas if there is one, and otherwise the lowest, preferring those without side reactions. Each saddle has a negative curvature in DFT, and was followed down on both sides. A lower path, or another reaction altogether, may exist.", "clusters": "A value “on a cluster” is the slab's in HSE06-D3(BJ), plus the named method's less HSE06-D3(BJ)'s on C3H14O2SiSn, which is cut from each structure around the reacting atoms, with H on its 4 cut bonds. A gas is its own cluster. Those runs are PySCF's, all-electron and scalar-relativistic (X2C), with density fitting and no counterpoise correction. The functionals are in x2c-TZVPPall with added diffuse functions, and the VV10 and rVV10 terms are evaluated on densities that were converged without them. CCSD(T) is on restricted Hartree–Fock orbitals in x2c-TZVPPall, with a frozen core, and without the empty natural orbitals that MP2 and HSE06 hardly fill. MP2 adds those orbitals and the step to x2c-QZVPPall with diffuse functions, without extrapolating. Whatever the cluster leaves out, such as most of a molecule's binding by dispersion, stays the hybrid's. As a test of the cut, the change from r²SCAN+rVV10 to HSE06-D3(BJ) in the barrier differs by 0.03 eV between cluster and slab, or 2% of that value. In six other cases, ωB97M-V's values on a cluster lay a mean 0.07 eV (6%) from its values on the whole slab in our DFT code, mostly binding more, and 0.19 eV (25%) for one adsorption.", "zero_point_terms": "They are harmonic, from the vibrations of 17 atoms at and around the reacting bonds, with all the others held. Each is for r²SCAN+rVV10's own states, and needn't suit a method whose value is between others. DFT's are from central differences of 0.03 Å, which soften the turning of an X–H, so that a free H₂'s or HF's reads up to about 200i cm⁻¹. "}, "known_errors": ["This sort of step missed our check against measurements. Against 4 measured apparent activation energies, of silanes with silica's OH and of water with Al–CH₃, with zero-point terms added, r²SCAN+rVV10 was off by 0.27 eV on average (31% of their mean size), and too low in 2. On the same structures the error was 0.26 eV (30%) in HSE06-D3(BJ), 0.28 eV (33%) in rev-vdW-DF2, 0.48 eV (56%) in RPBE. Of 5 differences over 0.3 eV between those cases, r²SCAN+rVV10 had the right sign in 3, and was off by 0.45 eV (55%) on average. One reference was measured in supercritical CO₂, and one is our slope through two measured rates. No barrier of a metal precursor, or on a nitride, was checked. As a rough test of energies, one molecule's ligand exchanges in r²SCAN+rVV10 released this share of a whole cycle's measured heat, which includes the film's condensation: 72% for Al₂O₃. These checks, and any counts of repeated searches, are from calculations in our DFT code, another code. On our DFT code's structures for 81 cases, VASP's barriers and energies differed from that code's by a mean 0.016 eV in r²SCAN+rVV10 (1.4% of their mean size), by 0.009 eV or less in HSE06-D3(BJ) and RPBE (under 1%), and by 0.031 eV in rev-vdW-DF2 (3%). In the 38 quickest of 64 cases that were repeated whole, r²SCAN+rVV10's values differed by a median 0.013 eV (1%). But three of those searches ended with another path or site, and had values up to fourfold, or 1.5 eV, apart.", "In 97 random steps of this kind, searched with one potential, a second search with twice the tries found a path more than 0.1 eV lower, or one with no barrier, in 16, where barriers averaged 0.9 eV. Three slower ones hadn't ended, and neither search can find a mechanism that wasn't among its routes.", "In our DFT code, a finer k-mesh moved barriers and reaction energies by under 0.01 eV on average (under 1%), and by 0.17 eV at most.", "Energies are electronic ones, extrapolated to no smearing, with no zero-point, thermal or entropy terms and no spin–orbit coupling. They hold for this slab and coverage, and the slab's size wasn't varied for this case."], "doubts": ["Some of these results are doubtful; see the notes after them."], "reacting_bonds": {"site_and_mechanism": "at an OH bonded to one Si, with that group's own hydrogen", "bonds_to_form": ["H95–C110", "Sn101–O94"], "bonds_to_break": ["O94–H95", "Sn101–C110"]}, "outcome": "One saddle was found on the path.", "values": [{"quantity": "barrier", "definition": "The energy of the saddle less that of the surface before the step.", "eV": {"r²SCAN+rVV10": 1.35, "CCSD(T) on a cluster": 1.62, "HSE06-D3(BJ)": 1.52, "rev-vdW-DF2": 1.39, "RPBE": 1.79, "ωB97M-V on a cluster": 1.58}, "agreement": "The slab's 3 methods with dispersion span 0.17 eV, or 13% of r²SCAN+rVV10's value.", "zero_point_term_to_add_eV": {"r²SCAN+rVV10": -0.11}}, {"quantity": "reverse barrier", "definition": "The energy of the saddle less that of the path's end.", "eV": {"r²SCAN+rVV10": 1.88, "CCSD(T) on a cluster": 2.12, "HSE06-D3(BJ)": 1.91, "rev-vdW-DF2": 1.8, "RPBE": 1.94, "ωB97M-V on a cluster": 2.04}, "agreement": "The slab's 3 methods with dispersion span 0.11 eV, or 6% of r²SCAN+rVV10's value.", "zero_point_term_to_add_eV": {"r²SCAN+rVV10": -0.12}}, {"quantity": "reaction energy", "definition": "The energy of the products apart less that of the surface before the step. It's negative where the step releases energy. The surface after was relaxed from this path's end, and may not be in its lowest form.", "eV": {"r²SCAN+rVV10": -0.29, "CCSD(T) on a cluster": -0.26, "HSE06-D3(BJ)": -0.16, "rev-vdW-DF2": -0.22, "RPBE": -0.32, "ωB97M-V on a cluster": -0.23}, "agreement": "The slab's 3 methods with dispersion agree on the sign, and span 0.13 eV, or 45% of r²SCAN+rVV10's value. RPBE, without dispersion, has the same sign as r²SCAN+rVV10.", "zero_point_term_to_add_eV": {"r²SCAN+rVV10": -0.03}}, {"quantity": "reaction energy to the lowest product found", "definition": "The same equation's energy, to the lowest product of a separate search over sites and conformers, which a learned potential proposed and DFT relaxed. No path to that product was calculated. This case's series take this value. Its route or site, before it relaxed: at an OH bonded to one Si, with that group's own hydrogen. In it O96 is bonded to Si72 and Sn101; Sn101 is bonded to O97, O96, C102 and C110.", "eV": {"r²SCAN+rVV10": -0.4, "HSE06-D3(BJ)": -0.29, "rev-vdW-DF2": -0.33, "RPBE": -0.52}, "agreement": "The slab's 3 methods with dispersion agree on the sign, and span 0.11 eV, or 28% of r²SCAN+rVV10's value. RPBE, without dispersion, has the same sign as r²SCAN+rVV10."}, {"quantity": "reaction energy before anything leaves", "definition": "The energy of the path's end less that of the surface before the step.", "eV": {"r²SCAN+rVV10": -0.53, "CCSD(T) on a cluster": -0.49, "HSE06-D3(BJ)": -0.39, "rev-vdW-DF2": -0.41, "RPBE": -0.15, "ωB97M-V on a cluster": -0.46}, "agreement": "The slab's 3 methods with dispersion agree on the sign, and span 0.14 eV, or 26% of r²SCAN+rVV10's value. RPBE, without dispersion, has the same sign as r²SCAN+rVV10.", "zero_point_term_to_add_eV": {"r²SCAN+rVV10": 0.01}}, {"quantity": "desorption energy of what leaves", "definition": "The energy of the products apart less that of the path's end. It includes the surface's relaxation afterwards, and no barrier to it was searched for.", "eV": {"r²SCAN+rVV10": 0.23, "CCSD(T) on a cluster": 0.23, "HSE06-D3(BJ)": 0.23, "rev-vdW-DF2": 0.19, "RPBE": -0.18, "ωB97M-V on a cluster": 0.24}, "agreement": "The slab's 3 methods with dispersion agree on the sign, and span 0.04 eV, or 17% of r²SCAN+rVV10's value. RPBE, without dispersion, has the opposite sign to r²SCAN+rVV10.", "zero_point_term_to_add_eV": {"r²SCAN+rVV10": -0.04}}], "rate_constants": {"about": "log₁₀ of rates in s⁻¹ over one saddle at one site, by harmonic transition-state theory. Each takes its method's energies, and r²SCAN+rVV10's quantum vibrations of the atoms that the zero-point terms cover, with those under 50 cm⁻¹ raised to that. The spread is that of the methods with dispersion. It isn't the whole error, since tunnelling, other paths, anharmonic motion and the other atoms' entropy are left out. None is given where a barrier is too low for the theory, or from a molecule that the method binds by under 3kT. They haven't been checked against measurements, and aren't rates of growth or etching.", "tables": [{"of": "From the surface before the step over the saddle.", "rates": [{"celsius": 100, "log10_per_second": {"r²SCAN+rVV10": -5.5, "CCSD(T) on a cluster": -9.2, "HSE06-D3(BJ)": -7.8, "rev-vdW-DF2": -6.0, "RPBE": -11.5, "ωB97M-V on a cluster": -8.5}, "spread_in_decades": 3.7}, {"celsius": 200, "log10_per_second": {"r²SCAN+rVV10": -2.0, "CCSD(T) on a cluster": -4.9, "HSE06-D3(BJ)": -3.8, "rev-vdW-DF2": -2.4, "RPBE": -6.7, "ωB97M-V on a cluster": -4.4}, "spread_in_decades": 2.9}, {"celsius": 300, "log10_per_second": {"r²SCAN+rVV10": 0.3, "CCSD(T) on a cluster": -2.1, "HSE06-D3(BJ)": -1.2, "rev-vdW-DF2": 0.0, "RPBE": -3.6, "ωB97M-V on a cluster": -1.7}, "spread_in_decades": 2.4}, {"celsius": 400, "log10_per_second": {"r²SCAN+rVV10": 1.9, "CCSD(T) on a cluster": -0.1, "HSE06-D3(BJ)": 0.6, "rev-vdW-DF2": 1.6, "RPBE": -1.4, "ωB97M-V on a cluster": 0.2}, "spread_in_decades": 2.0}]}, {"of": "Backwards from the path's end over the saddle. The molecule can desorb instead, so this doesn't rank gases by how readily they react.", "rates": [{"celsius": 100, "log10_per_second": {"r²SCAN+rVV10": -12.8, "CCSD(T) on a cluster": -16.0, "HSE06-D3(BJ)": -13.3, "rev-vdW-DF2": -11.8, "RPBE": null, "ωB97M-V on a cluster": -15.0}, "spread_in_decades": 4.2}, {"celsius": 200, "log10_per_second": {"r²SCAN+rVV10": -7.9, "CCSD(T) on a cluster": -10.4, "HSE06-D3(BJ)": -8.2, "rev-vdW-DF2": -7.0, "RPBE": null, "ωB97M-V on a cluster": -9.6}, "spread_in_decades": 3.4}, {"celsius": 300, "log10_per_second": {"r²SCAN+rVV10": -4.6, "CCSD(T) on a cluster": -6.7, "HSE06-D3(BJ)": -4.9, "rev-vdW-DF2": -3.9, "RPBE": null, "ωB97M-V on a cluster": -6.1}, "spread_in_decades": 2.8}, {"celsius": 400, "log10_per_second": {"r²SCAN+rVV10": -2.4, "CCSD(T) on a cluster": -4.1, "HSE06-D3(BJ)": -2.6, "rev-vdW-DF2": null, "RPBE": null, "ωB97M-V on a cluster": -3.6}}]}]}, "notes": ["HSE06-D3(BJ)'s exact exchange is on VASP's coarser grid (PRECFOCK = Fast). "], "states": {"about": "All of these are r²SCAN+rVV10's, unless a key names another method. An atom's number is its place in the cell, and a bonded neighbour is any atom within about 1.3 times the sum of the covalent radii, which at a saddle can be a mere contact. Energies count from the surface before the step, with any arriving gas far away. An imaginary wavenumber is from DFT's curvature along a direction that the optimiser's model gave, so its size is roughly a lower limit. A slab's gap and edges are those of the whole thin slab at its k-points, surface states and underside included, so they aren't the material's own. Where a molecule has no bound empty level, its LUMO is a state of its box. The dipole is the whole cell's, and is positive where its positive end is on top. Bader's charges are from VASP's smooth valence density, in basins that critic2 found, and in tests lay up to 0.23 e from those of our DFT code (about 6% of Si's, and 10% of H's). ", "in_order": [{"state": "the surface before the step", "is": "a minimum", "energy_eV": 0.0, "lengths_Å": {"H95–C110": 4.22, "Sn101–O94": 4.18, "O94–H95": 0.97, "Sn101–C110": 2.13}, "bonded_neighbours_Å": {"O94": "H95 0.97, Si72 1.62", "H95": "O94 0.97", "Sn101": "O97 2.07, C110 2.13, C106 2.14, C102 2.14", "C110": "H113 1.09, H112 1.09, H111 1.09, Sn101 2.13"}, "bader_charges_e": {"O94": -1.5, "H95": 0.7, "Sn101": 1.71, "C110": -0.37}, "gap_eV": {"r²SCAN+rVV10": 5.55, "HSE06-D3(BJ)": 6.32}, "band_edges_from_the_vacuum_eV": {"r²SCAN+rVV10": {"highest_filled": -7.11, "lowest_empty": -1.56}, "HSE06-D3(BJ)": {"highest_filled": -7.68, "lowest_empty": -1.36}}, "dipole_e_Å": -0.17}, {"state": "the path's start", "is": "a minimum", "energy_eV": 0.02, "lengths_Å": {"H95–C110": 4.16, "Sn101–O94": 4.01, "O94–H95": 0.97, "Sn101–C110": 2.14}}, {"state": "the saddle", "is": "a saddle", "energy_eV": 1.35, "lengths_Å": {"H95–C110": 1.48, "Sn101–O94": 2.22, "O94–H95": 1.15, "Sn101–C110": 2.42}, "angles_deg": {"O94–H95–C110": 160, "Sn101–C110–H95": 61, "H95–O94–Sn101": 71, "C110–Sn101–O94": 68}, "imaginary_wavenumber_per_cm": 1097, "bonded_neighbours_Å": {"O94": "H95 1.15, Si72 1.63, Sn101 2.22", "H95": "O94 1.15, Sn101 2.14", "Sn101": "O97 2.12, O94 2.22, C106 2.12, C102 2.14, C110 2.42, H95 2.14", "C110": "H111 1.09, H112 1.10, H113 1.10, Sn101 2.42"}, "bader_charges_e": {"O94": -1.47, "H95": 0.53, "Sn101": 1.89, "C110": -0.43}, "gap_eV": {"r²SCAN+rVV10": 4.91, "HSE06-D3(BJ)": 5.68}, "dipole_e_Å": -0.1}, {"state": "the path's end", "is": "a minimum", "energy_eV": -0.53, "lengths_Å": {"H95–C110": 1.09, "Sn101–O94": 1.99, "O94–H95": 2.55, "Sn101–C110": 3.44}, "bonded_neighbours_Å": {"O94": "Si72 1.60, Sn101 1.99", "H95": "C110 1.09", "Sn101": "O94 1.99, O97 2.03, C106 2.12, C102 2.13", "C110": "H113 1.09, H95 1.09, H111 1.09, H112 1.09"}, "bader_charges_e": {"O94": -1.48, "H95": 0.03, "Sn101": 1.95, "C110": -0.09}, "gap_eV": {"r²SCAN+rVV10": 5.85, "HSE06-D3(BJ)": 6.71}, "dipole_e_Å": -0.05}, {"state": "the surface after the step", "is": "a minimum", "lengths_Å": {"Sn101–O94": 1.99}, "bonded_neighbours_Å": {"O94": "Si72 1.60, Sn101 1.99", "Sn101": "O94 1.99, O97 2.03, C106 2.12, C102 2.13"}, "bader_charges_e": {"O94": -1.48, "Sn101": 1.94}, "gap_eV": {"r²SCAN+rVV10": 5.84, "HSE06-D3(BJ)": 6.69}, "band_edges_from_the_vacuum_eV": {"r²SCAN+rVV10": {"highest_filled": -7.37, "lowest_empty": -1.53}, "HSE06-D3(BJ)": {"highest_filled": -8.05, "lowest_empty": -1.36}}, "dipole_e_Å": -0.06}, {"state": "the leaving gas", "is": "a molecule of CH₄", "lengths_Å": {"H95–C110": 1.09}, "bonded_neighbours_Å": {"H95": "C110 1.09", "C110": "H95 1.09, H112 1.09, H111 1.09, H113 1.09"}, "bader_charges_e": {"H95": 0.0, "C110": 0.06}, "homo_lumo_gap_eV": {"r²SCAN+rVV10": 9.68, "HSE06-D3(BJ)": 10.15}}]}, "structures": {"about": "Positions in Å of the reacting groups and the atoms that hold them, with the vacuum along +z. The slab is periodic in its plane, so two bonded atoms may be printed a cell apart. The minima and saddles are r²SCAN+rVV10's.", "the path's start": "Si72 8.31 6.31 14.71; O94 7.13 7.16 15.43; H95 7.01 8.09 15.21; O97 7.14 2.92 16.07; Sn101 5.33 3.78 16.60; C102 4.15 2.11 17.24; C106 6.05 5.08 18.13; C110 4.63 4.70 14.79; H111 5.01 4.15 13.93; H112 3.54 4.68 14.78; H113 4.98 5.74 14.75", "the saddle": "Si72 8.55 5.75 14.56; O94 7.31 5.88 15.60; H95 6.30 6.44 15.56; O97 7.21 3.05 16.00; Sn101 5.68 4.50 16.20; C102 4.24 3.61 14.89; C106 5.71 4.54 18.32; C110 4.85 6.71 15.68; H111 4.31 6.59 14.74; H112 4.12 6.67 16.50; H113 5.24 7.74 15.72", "the path's end": "Si72 8.54 5.75 14.58; O94 7.32 5.88 15.61; H95 5.57 7.52 16.48; O97 7.31 2.93 16.05; Sn101 6.03 4.50 16.22; C102 4.48 4.28 14.79; C106 5.86 4.70 18.33; C110 4.48 7.57 16.40; H111 4.18 7.34 15.38; H112 4.00 6.87 17.09; H113 4.16 8.58 16.65"}, "notes_on_the_results": {"doubts": ["The step draws O97 and O94, which are to hold Sn101, from 4.3 to 3.0 Å apart. Its energies include any strain of that, and may be far lower at a closer pair."]}, "run_times": ["search for the lowest product with the learned potential PET-MAD and D3(BJ), 2 runs (113 to 118 atoms): 766 to 798 s each on 16 vCPUs (AMD EPYC).", "first guesses at the step's saddles with the learned potential PET-MAD and D3(BJ), 2 runs (113 to 118 atoms): 603 to 671 s each on 16 vCPUs (AMD EPYC).", "relaxations with a learned potential, and not DFT, 2 runs (108 to 113 atoms): 15 to 65 s each on one shared H100.", "checks of the proposed structures with the learned potential PET-MAD and D3(BJ), 3 runs (113 to 118 atoms): 53 to 101 s each on 8 vCPUs (AMD EPYC, Intel Xeon).", "search for the step's paths with the learned potential PET-MAD and D3(BJ) (113 atoms): 4,737 s on 16 vCPUs (Intel Xeon).", "searches for saddles and their ends with a learned potential, and not DFT, 3 runs (113 atoms): 21 to 235 s each on one shared H100.", "single points of a molecule or a capped cluster in HSE06-D3(BJ), ωB97M-V, r²SCAN+rVV10, in a triple-zeta basis, in PySCF, 5 runs (5 to 21 atoms): 14 to 168 s each on 8 vCPUs (AMD EPYC, Intel Xeon).", "CCSD(T) of a molecule or a capped cluster in a triple-zeta basis, with MP2 in a quadruple-zeta one, in PySCF, 4 runs (16 to 21 atoms): 235 to 674 s each on 16 vCPUs (AMD EPYC, Intel Xeon).", "CCSD(T) of a molecule or a capped cluster in a triple-zeta basis, with MP2 in a quadruple-zeta one, in PySCF (5 atoms): 9 s on 8 vCPUs (AMD EPYC)."]}